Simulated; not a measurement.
{"formula": "Li2CrCl4", "space_group": "C2/m", "property": "lattice thermal conductivity", "of": {"temperature_K": 300}, "method": {"name": "the phonons' Boltzmann equation with three-phonon, four-phonon and isotope scattering but none by spins, and wave-like tunnelling between branches, on forces from r²SCAN+U", "program": "The DFT code, phono3py 4.13 and FourPhonon 1.3, with our own scripts for the force constants", "known_error": "In our tests near 300 K, some in PBEsol, crystals that were too anharmonic for this method or had imaginary modes came out at 0.3 to 4 times the measured value."}, "notes": ["The crystal is taken as perfectly ordered, and any mixing of its elements on one kind of site, as in a solid solution, would usually lower the conductivity, and greatly if their masses differ widely.", "The forces are those of the antiferromagnetic state that was calculated, at 0 K. Heat that the spins carry is left out, and so is their scattering of phonons. That scattering would lower the lattice's part, above all where the spins are disordered. In our test at 300 K, MnF₂, MnO and MnTe, and NiO and Fe₂O₃ with a U, came out at 0.7 to 1.4 times their measured conductivities, but Cr₂O₃ at 3.4 times.", "An element's sites are numbered in the order in which the structure lists them.", "Wavevectors q are in the reciprocal axes of the conventional cell.", "The remaining notes are on the crystal's structure and ground state.", "In our tests on five chlorides and bromides, the gap in r²SCAN with a U was up to 1.5 eV too narrow.", "r²SCAN+U can choose the wrong magnetic order, or give one to a crystal that really has none."], "caution": "Some of these results are doubtful; see the notes after them.", "structure": {"cell": {"a": 7.393, "b": 10.086, "c": 3.727, "beta": 93.33}, "sites": [["Li", "4e", 0.25, 0.25, 0], ["Cr", "2c", 0, 0, 0.5], ["Cl", "4h", 0, 0.2396, 0.5], ["Cl", "4i", 0.2427, 0, 0.9558]], "relaxed_in": "r²SCAN+U (U = 1 eV on Cr)", "starting_structure": "a calculated one from the Materials Project"}, "values": {"conductivity_W_per_m_K": null}, "ground_state": {"method": "r²SCAN+U", "program": "dft", "energy_above_hull_meV_per_atom": 7, "magnetic_order": "antiferromagnetic"}, "notes_on_the_results": {"notes": ["The conductivity isn't settled, since at 300 K the calculated widths of its phonons are on average 43.8% of their frequencies, counting none as over 100%, and we trust this perturbation theory only up to 8%. Without four-phonon scattering, whose calculated rates are unsure once they are so high, the mean width would be 14.8%. The fitted force constants give no imaginary phonon.", "The solution itself came to 0.60 W/(m K), as a mean over directions. That and the figures below may be far off, and count as no values. In our tests, crystals that were too anharmonic mostly came out at 0.4 to 0.9 times their measured conductivities, but CuI at 4 times. The force constants were fitted to the forces in 100 randomly displaced supercells, with Born charges found by perturbation theory with PBEsol+U, on the crystal as relaxed in that, with a U of 2.8 eV on Cr.", "By direction, the solution came to 0.56 W/(m K) along a, 0.62 along b and 0.58 along c, and its principal values are 0.47, 0.62 and 0.69. The lowest lies 41° from a.", "The heat capacity is 1.94 MJ/(m³ K). In displacements as large as classical thermal motion's, the cubic forces are 23% of the harmonic ones. The strongest bonds set that figure, which says little of a loosely held atom. Over all the modes, most of which carry little heat, the phonons' widths are on average 43.8% of their frequencies, and would be 14.8% without four-phonon scattering. Four-phonon collisions make 33% of the scattering of those that carry the heat.", "Half of the heat is carried by phonons below 46 cm⁻¹, and nine tenths below 239, in a spectrum that reaches 361. Half is carried by free paths of over 2.8 nm, in modes that hold 0.79% of the heat capacity. Half is carried by phonons that are faster than 2.4 km/s, and half by those that live longer than 1.1 ps. These medians follow whichever modes still carry the heat, so more scattering can raise them.", "By frequency, in steps of 50 cm⁻¹ from zero, the shares of the heat are 54, 20, 4, 9, 3, 4 and 5%. By branch, counted from the lowest at each wavevector, the first 6 carry 13, 36, 25, 1, 1 and 1%, and the other 15 together 24%.", "These are the 8 modes with the largest shares of the heat on this mesh of 1,530 wavevectors, each with its number of equivalent wavevectors, its frequency, speed and lifetime, and their joint share: branch 2 at q = (1/9, 0, 0), ×2, 13 cm⁻¹, 2.6 km/s, 30 ps, 4.8%; branch 3 at q = (1/9, 1/5, 0), ×4, 37 cm⁻¹, 4.2 km/s, 4.1 ps, 3.6%; branch 3 at q = (1/9, 0, 0), ×2, 20 cm⁻¹, 3.9 km/s, 6.6 ps, 2.3%; branch 3 at q = (0, 0, 1/17), ×2, 23 cm⁻¹, 4.3 km/s, 5.0 ps, 2.2%; branch 3 at q = (0, 1/5, 0), ×2, 30 cm⁻¹, 4.3 km/s, 3.2 ps, 2.0%; branch 2 at q = (0, 1/5, 0), ×2, 18 cm⁻¹, 2.7 km/s, 7.4 ps, 1.7%; branch 2 at q = (0, 1/5, 1/17), ×4, 22 cm⁻¹, 2.6 km/s, 4.7 ps, 1.5%; branch 3 at q = (0, 1/5, 1/17), ×4, 37 cm⁻¹, 4.2 km/s, 1.6 ps, 1.4%. The modes nearest Γ also stand for the longer waves that the mesh misses, so their shares, and those of the lowest frequencies, depend on the mesh. The four-phonon rates are sampled at random, so the lifetime and share of a mode that is scattered mostly that way can be far off.", "It would be 45% higher without four-phonon scattering, the same with one isotope of each element, and the same by relaxation times, which treat every collision as resisting the flow. Tunnelling between modes gives 55% of it, or 0.33 W/(m K), which is left out of the shares of the heat above. Our own correction for the longest sound waves, which phono3py's mesh samples poorly, gives 6% of the conductivity. In grains of 100 nm, whose walls scatter every phonon, it is 0.57 W/(m K), or 95% as much. That includes 0.33 W/(m K) of tunnelling, which was calculated again with the walls' scattering added to the modes' widths. Of the heat in those grains, tunnelling aside, half is carried below 50 cm⁻¹ and nine tenths below 252, and the lowest three branches carry 71%. With tunnelling, the conductivity within such a grain is 0.53 W/(m K) along a, 0.61 along b and 0.57 along c. Tunnelling isn't calculated again for the mean values without four-phonon scattering and with one isotope of each element, but is held at 0.33 W/(m K).", "By the fitted force constants, the lowest optical mode at Γ is 53 cm⁻¹, with 91% of its kinetic energy on Li; and the lowest mode of the waves that double the cell, at q = (1/2, 1/2, 0), is 41 cm⁻¹, with 64% of its kinetic energy on Cl (34% on Cl2 and 30% on Cl1) and 34% on Cr. A mode can be low because its atoms are heavy, so these shares needn't show which atom is held most loosely.", "At 300 K its phonons are strongly damped. Heat then also shifts their frequencies, which is left out, and can change the value by a third or more.", "A separate calculation of its harmonic spectrum, by frozen waves, found no imaginary mode at its own wavevectors.", "The remaining notes are on the crystal's structure and ground state.", "The crystal lies 7 meV per atom above another structure of this formula, one from the Materials Project in space group C2/c."]}, "run_times": {"this_property": ["Drawing of randomly displaced supercells: 2 s on 4 vCPUs (AMD EPYC).", "r²SCAN+U single point, 104 runs (spin-polarised): from 16 s (42 atoms, 12 k-points) to 75 s (56 atoms, 12 k-points) on 16 vCPUs, summing to 58 min.", "PBEsol+U single point, 4 runs (14 atoms, spin-polarised): from 6 s (3×3×3 k-mesh, light settings) to 17 s (36 k-points) on 4 vCPUs, summing to 39 s.", "PBEsol+U single point (14 atoms, 144 k-points, spin-polarised): 8 s on 16 vCPUs (AMD EPYC).", "PBEsol+U search for the lowest filling of the orbitals, 2 runs (14 atoms, 2×2×2 k-mesh, spin-polarised, light settings): 3 to 4 s each on 4 vCPUs (AMD EPYC).", "PBEsol+U relaxation (14 atoms, 36 k-points, spin-polarised, 7 steps): 11 s on 16 vCPUs (AMD EPYC).", "PBEsol+U single point with band energies, 3 runs (14 atoms, 144 k-points, spin-polarised): from 6 s (bands at 29 k-points) to 10 s (bands at 76 k-points) on 16 vCPUs, summing to 24 s.", "PBEsol+U DFPT permittivity and Born charges with their ground state (14 atoms, 60 k-points, further k-points of its own for the field's response, spin-polarised): 32 s on 16 vCPUs (AMD EPYC).", "phono3py and FourPhonon, phonon Boltzmann transport with three-phonon scattering and randomly sampled four-phonon processes, after a fit of force constants to given forces (7 atoms, 1,530 three-phonon q-points): 7.5 min on 16 vCPUs (AMD EPYC).", "Together these used 18 vCPU-hours."]}}